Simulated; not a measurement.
{"series": "The resistance of the (41-54) twin boundary in WC type conductors", "what_changes": "the conductor, and with it any crystal structure and the boundary's lowest form, such as which element lies on its plane", "about": "These values are gathered from the members' own records, and the series may have further members that aren't given here. A pair of members is compared in the methods that have both. The methods disagree on it if two put it in opposite orders, each by more than any stated margin, and it's otherwise too close to tell if one is within that margin. Signs are counted likewise. A percentage is null where the mean size is within the margin. Agreement between methods doesn't show that they're right.", "quantities": [{"quantity": "the specific resistance at 300 K, in fΩ m²", "methods_and_checks": ["Landauer transmission from plane-wave DFT, in r²SCAN, PBEsol and LAK (the meta-GGA of Lebeda, Aschebrock and Kümmel), across one flat, ordered boundary that r²SCAN relaxed from potentials' proposals. The resistance leaves out the perfect crystals' ballistic one. We found no usable measurement of the resistance of a boundary or fault in such a compound. On elemental metals' clean boundaries this method missed its lab check, as in earlier studies, since real polycrystals resisted up to several times as much."], "members": [{"member": "MoP (WC type)", "r²SCAN": 1.67, "PBEsol": 1.62, "LAK": 1.73}, {"member": "TaN (WC type)", "note": "Few or none of the search's random starts led straight to this form, so a lower one may well exist. In r²SCAN, PBEsol and LAK: a crystal has few channels. ", "r²SCAN": 67.0, "PBEsol": 46.8, "LAK": 73.7}], "agreement": {"margin": 0.02, "all methods": {"on_each_member's_sign": {"agree": 2, "disagree": 0}, "on_each_pair's_order": {"agree": 1, "disagree": 0}}, "PBEsol against r²SCAN": {"on_each_member's_sign": {"agree": 2, "disagree": 0}, "on_each_pair's_order": {"agree": 1, "disagree": 0}, "mean_difference": -10.1, "mean_absolute_difference_as_percent_of_the_mean_size": 29.5, "mean_absolute_difference_in_changes_between_members_as_percent_of_their_mean_size": 30.8}, "LAK against r²SCAN": {"on_each_member's_sign": {"agree": 2, "disagree": 0}, "on_each_pair's_order": {"agree": 1, "disagree": 0}, "mean_difference": 3.38, "mean_absolute_difference_as_percent_of_the_mean_size": 9.8, "mean_absolute_difference_in_changes_between_members_as_percent_of_their_mean_size": 10.2}}}]}